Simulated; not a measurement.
{"title": "Cu dissolved in CsCl-type RuSi", "series": ["Cu in silicides, between the sites", "Cu in silicides, on a metal's site", "Cu in silicides, on a non-metal's site", "Guests in CsCl-type RuSi, between the sites", "Guests in CsCl-type RuSi, on the Ru site", "Guests in CsCl-type RuSi, on the Si site"], "method": "Plane-wave PAW DFT in our DFT code, in a neutral periodic cell of the ideal crystal, of fixed size, at 0 K, with no zero-point energy or spin–orbit coupling. The learned potential PET-OMat-S 1.0 proposed starting structures, and gives none of the values. r²SCAN relaxed them with quicker settings: a 2×2×2 k-mesh, a smearing of 0.2 eV, coarser grids, larger cores for a host's late metals, and plane waves that fade out around 390 eV. r²SCAN's energies are single points at those structures, on a 6×6×6 mesh (interpolated from a coarser one) with that cutoff at 450 eV and a search for lower electronic and magnetic states, and are extrapolated from a smearing of 0.1 eV to none. PBEsol, RPBE and optB86b-vdW gave single points on the coarse mesh, with spin only where r²SCAN has moments and with those structures stretched to each one's own lattice, and take r²SCAN's correction for the mesh.", "definitions": "A solution energy is that of putting one guest atom in the crystal, and is positive where that costs energy. The guest comes from face-centred cubic Cu. A removed host atom goes to a reservoir at either of two limits. Each is where the host meets that pure element (hexagonal close-packed Ru; diamond-cubic Si) or, if that comes first, where the other element's vacancies cost nothing. Each method has its own limits, which are named as in r²SCAN. These are outer bounds, which ignore antisites, the host's other compounds and any that the guest would form. A relaxation volume is by how much the defect would swell a free crystal, from the cell's pressure. The strain energy is roughly what that swelling would take off the solution energy, and hasn't been taken off. A route's highest saddle includes the making of any vacancy, and so is its activation energy in equilibrium, along its easiest direction. Routes and sites that aren't listed aren't compared, and may be lower.", "known_errors": "These solution energies haven't been checked against measurements. Interstitials' barriers in compounds haven't been checked against measurements. In compounds, activation energies were on average 51% off the measured ones, and 9 of 10 were too high. That misses our mark for the values. In tests, a final mesh 1.6 times as dense moved 9 solution energies by 0.03 eV on average (0.9% of their size, and 0.06 eV at most). Cells of twice the size moved 15 solution energies by 0.05 eV on average (1.4% of their size, and 0.19 eV at most). VASP in our DFT code's place moved 9 solution energies by 0.01 eV on average (0.3% of their size, and 0.03 eV at most).", "doubts": ["Some of these results are doubtful; see the notes after them."], "host": {"name": "CsCl-type RuSi", "structure": "CsCl type", "space_group": "Pm-3m (221)", "r²SCAN lattice constants, Å": [2.914, 2.914, 2.914], "r²SCAN bulk modulus, GPa": 279, "supercell": "108 sites, at least 12.36 Å from their images", "formation energy, eV per atom": {"r²SCAN": -0.65, "PBEsol": -0.71, "RPBE": -0.6, "optB86b-vdW": -0.59}, "r²SCAN mean Bader charges, e": {"Ru": -0.78, "Si": 0.78}, "r²SCAN chemical potentials, in eV from the pure elements'": {"Si-rich": {"Ru": -1.3, "Si": 0.0}}}, "sites": {"on the Ru site": {"solution energy, eV": {"against pure Ru": {"r²SCAN": 2.66, "PBEsol": 2.47, "RPBE": 2.43, "optB86b-vdW": 2.44}, "Ru-rich (where Si vacancies cost nothing)": {"PBEsol": 1.97, "RPBE": 1.7, "optB86b-vdW": 1.87}, "Si-rich": {"r²SCAN": 1.36, "PBEsol": 1.05, "RPBE": 1.23, "optB86b-vdW": 1.27}}, "in r²SCAN": {"guest's nearest atoms' distances, Å": {"Si": [2.51, 2.51, 2.51, 2.51, 2.51, 2.52, 2.52, 2.52], "Ru": [2.91, 2.91, 2.91, 2.91, 2.91, 2.92]}, "guest's Bader charge, e": -0.04, "guest's Bader volume, Å³": 10.7, "guest's moment, μB": 0.0, "relaxation volume, Å³": -0.1, "those distances in the perfect crystal, Å": {"Si": [2.52, 2.52, 2.52, 2.52, 2.52, 2.52, 2.52, 2.52], "Ru": [2.91, 2.91, 2.91, 2.91, 2.91, 2.91]}, "guest's distance from the site, Å": 0.01, "largest move of a host atom, Å": 0.01, "strain energy of the fixed cell, eV": 0.0, "atoms around the guest (x y z from it, Å)": "Si 1.45 1.45 -1.45; Si 1.45 1.45 1.45; Si -1.45 1.45 -1.45; Si -1.45 1.45 1.45; Si 1.45 -1.46 -1.45; Si -1.45 -1.46 -1.45; Si 1.45 -1.46 1.45; Si -1.45 -1.46 1.45; Ru 0.00 2.91 0.00; Ru 0.00 -0.01 -2.91; Ru 2.91 -0.01 0.00; Ru -2.91 -0.01 0.00; Ru 0.00 -0.01 2.91; Ru 0.00 -2.92 0.00"}}, "on the Si site": {"solution energy, eV": {"against pure Si": {"r²SCAN": 0.6, "PBEsol": 0.96, "RPBE": 0.76, "optB86b-vdW": 0.71}, "Ru-rich (where Si vacancies cost nothing)": {"PBEsol": 0.04, "RPBE": 0.29, "optB86b-vdW": 0.11}, "Si-rich": {"r²SCAN": 0.6, "PBEsol": 0.96, "RPBE": 0.76, "optB86b-vdW": 0.71}}, "in r²SCAN": {"guest's nearest atoms' distances, Å": {"Ru": [2.59, 2.59, 2.59, 2.59, 2.59, 2.59, 2.59, 2.59], "Si": [2.86, 2.86, 2.86, 2.86, 2.86, 2.86]}, "guest's Bader charge, e": 0.2, "guest's Bader volume, Å³": 9.9, "guest's moment, μB": 0.0, "relaxation volume, Å³": -1.2, "those distances in the perfect crystal, Å": {"Ru": [2.52, 2.52, 2.52, 2.52, 2.52, 2.52, 2.52, 2.52], "Si": [2.91, 2.91, 2.91, 2.91, 2.91, 2.91]}, "guest's distance from the site, Å": 0.0, "largest move of a host atom, Å": 0.06, "strain energy of the fixed cell, eV": 0.0, "atoms around the guest (x y z from it, Å)": "Ru -1.49 1.49 -1.50; Ru -1.49 -1.49 -1.50; Ru 1.49 1.49 -1.50; Ru 1.49 1.49 1.50; Ru -1.49 1.49 1.50; Ru -1.49 -1.49 1.50; Ru 1.49 -1.49 -1.50; Ru 1.49 -1.49 1.50; Si 0.00 0.00 2.86; Si 0.00 0.00 -2.86; Si 0.00 2.86 0.00; Si 2.86 0.00 0.00; Si -2.86 0.00 0.00; Si 0.00 -2.86 0.00"}}, "added, as an interstitial": {"solution energy, eV": {"r²SCAN": 6.43, "PBEsol": 6.28, "RPBE": 5.97, "optB86b-vdW": 5.91}, "agreement": "r²SCAN, PBEsol, RPBE and optB86b-vdW put it from 5.91 to 6.43 eV, a spread of 8% of r²SCAN's value.", "in r²SCAN": {"form": "The guest lies off the sites, 1.46 Å from the nearest.", "guest's nearest atoms' distances, Å": {"Si": [2.06, 2.06], "Ru": [2.29, 2.3, 2.3, 2.3]}, "guest's Bader charge, e": -0.85, "guest's Bader volume, Å³": 11.5, "guest's moment, μB": 0.0, "relaxation volume, Å³": 22.3, "atoms around the guest (x y z from it, Å)": "Si 0.00 0.00 -2.06; Si 0.00 0.00 2.06; Ru -1.62 -1.62 0.00; Ru 1.62 -1.62 0.00; Ru -1.62 1.62 0.00; Ru 1.62 1.62 0.00; Si -2.93 0.00 -1.43; Si -2.93 0.00 1.43; Si 0.00 -2.93 -1.43; Si 0.00 2.93 -1.43; Si 0.00 -2.93 1.43; Si 0.00 2.93 1.43; Si 2.93 0.00 -1.43; Si 2.93 0.00 1.43", "strain energy of the fixed cell, eV": 0.32}}}, "compared": {"Ru-rich (where Si vacancies cost nothing)": {"lowest of these sites": {"r²SCAN": "Si site", "PBEsol": "Si site", "RPBE": "Si site", "optB86b-vdW": "Si site"}, "each route's highest saddle over the guest on its lowest site, eV": {"as an interstitial": {"r²SCAN": 6.59, "PBEsol": 6.87, "RPBE": 6.23, "optB86b-vdW": 6.46}, "by Ru vacancies": {"r²SCAN": 5.88, "PBEsol": 6.95, "RPBE": 5.7, "optB86b-vdW": 6.37}, "by Si vacancies": {"r²SCAN": 2.57, "PBEsol": 2.54, "RPBE": 2.21, "optB86b-vdW": 2.25}}, "lowest of these routes": {"r²SCAN": "by Si vacancies", "PBEsol": "by Si vacancies", "RPBE": "by Si vacancies", "optB86b-vdW": "by Si vacancies"}}, "Si-rich": {"lowest of these sites": {"r²SCAN": "Si site", "PBEsol": "Si site", "RPBE": "Si site", "optB86b-vdW": "Si site"}, "each route's highest saddle over the guest on its lowest site, eV": {"as an interstitial": {"r²SCAN": 6.32, "PBEsol": 5.95, "RPBE": 5.76, "optB86b-vdW": 5.86}, "by Ru vacancies": {"r²SCAN": 5.07, "PBEsol": 4.19, "RPBE": 4.29, "optB86b-vdW": 4.56}, "by Si vacancies": {"r²SCAN": 2.84, "PBEsol": 3.46, "RPBE": 2.68, "optB86b-vdW": 2.86}}, "lowest of these routes": {"r²SCAN": "by Si vacancies", "PBEsol": "by Si vacancies", "RPBE": "by Si vacancies", "optB86b-vdW": "by Si vacancies"}}}, "notes_on_the_results": {"doubts": ["In r²SCAN the guest and a vacancy on the Si sites still repel by 0.49 eV when 5.05 Å apart. If that comes from the cell's size, that site's solution, binding and activation energies are off by up to as much.", "The route by Ru vacancies has doubts, which its own record lists.", "The route by Si vacancies has doubts, which its own record lists."]}, "run_times": ["r²SCAN relaxation of the perfect supercell, in our DFT code (108 atoms): 90 s on 16 vCPUs (Intel Xeon).", "r²SCAN single points at the full cutoff, on the fine mesh with a search for lower electronic states, and on the coarse mesh, in our DFT code, 6 runs (108 to 109 atoms): 41 to 56 s each on one H100.", "single points in PBEsol, RPBE, optB86b-vdW, in our DFT code, 4 runs (108 to 109 atoms): 11 to 26 s each on one H100.", "relaxations of a reference crystal or molecule in each functional, in our DFT code, 8 runs (1 to 8 atoms): 6 to 13 s each on 8 vCPUs (AMD EPYC).", "a search for single sites' forms with the learned potential PET-OMat-S 1.0, which only proposes structures, 2 runs (108 atoms): 31 to 35 s each on 4 vCPUs (Intel Xeon).", "r²SCAN relaxations of one site, in our DFT code, 2 runs (108 atoms): 34 to 40 s each on 8 vCPUs (AMD EPYC).", "a search for forms and paths with the learned potential PET-OMat-S 1.0, which only proposes structures (109 atoms): 1,063 s on 8 vCPUs (AMD EPYC).", "a stretch of the search for the lowest path, which is many r²SCAN relaxations and elastic bands, in our DFT code (109 atoms): 210 s on one H100."]}